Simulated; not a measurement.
{"formula": "BaNb2O3(PO4)2", "space_group": "R-3c", "property": "surface energy and band edges", "of": {"face": "(1 0 -1 4)", "termination": "O, with O at 0.40 Å, O at 0.77 Å and Nb at 0.92 Å beneath it as cut"}, "method": {"name": "r²SCAN on a slab, with HSE06 for the band edges that are marked so", "program": "dft", "known_error": "In our tests on ten faces, ionisation energies were on average 0.4 eV off in HSE06 and 0.8 in r²SCAN, and up to 1.1 and 1.7 too low (MgO), and seven faces' affinities 0.3 and 0.4 eV off on average, and up to 0.9 and 1.2; the surface energy is untested."}, "notes": ["The band edges are the crystal's own, and leave out the face's states in the gap.", "The cut parts a slightly buckled plane of atoms, and a face that ends in the whole plane can have very different values.", "The cut breaks 7.6 Ba–O (2.98 to 3.00 Å) and 7.6 Nb–O (1.90 to 2.06 Å) bonds per nm², for the two new faces together.", "The slab is bare and stoichiometric. A learned potential (PET-OMat) chose its cut and starting positions, from which r²SCAN relaxed it, with its middle held. A reconstruction may have been missed.", "The remaining notes are on the crystal's structure and ground state.", "In a wide-gap oxide of Ti, V, Nb, Ta, Mo or W, the gap in r²SCAN is typically 0 to 15% below the measured edge of absorption, by our tests."], "caution": "Some of these results are doubtful; see the notes after them.", "values": {"surface_energy_J_per_m2": 1.09, "ionisation_energy_eV": 9.29, "electron_affinity_eV": 6.17, "ionisation_energy_hse06_eV": 10.19, "electron_affinity_hse06_eV": 6.01, "gap_at_face_eV": 1.84, "filled_surface_states_above_valence_top_eV": 1.28, "tensile_surface_stress_averaged_over_directions_N_per_m": -1.0, "outer_atoms_move_out_from_slab_middle_A": {"O": -0.01}}, "structure": {"cell": {"a": 5.089, "c": 59.069}, "sites": [["Ba", "6b", 0, 0, 0], ["Nb", "12c", 0, 0, 0.0656], ["P", "12c", 0, 0, 0.2009], ["O", "12c", 0, 0, 0.1754], ["O", "18e", 0.3856, 0, 0.25], ["O", "36f", 0.0138, 0.4339, 0.3765]], "relaxed_in": "r²SCAN", "starting_structure": "a calculated one from the Materials Cloud three-dimensional crystals database, as copied in the data set Massive Atomic Diversity", "slab": {"atoms": 160, "thickness_A": 21.1, "surface_cell": {"a": 5.09, "b": 20.55, "gamma": 90.0}}}, "ground_state": {"method": "r²SCAN", "program": "dft", "energy_above_hull_meV_per_atom": 0, "magnetic_order": "none"}, "notes_on_the_results": {"notes": ["Relaxing moves O atoms by up to 1.9 Å, so the values are of a face that has rearranged, and may no longer end as it was cut."]}, "run_times": {"this_property": ["The learned potential PET-OMat, first guess at the structure, which DFT may not use (32 atoms): 10 s on 4 vCPUs (Intel Xeon).", "The learned potential PET-OMat, screening and relaxations of candidate slabs, 4 runs: from 5.8 min (at most 128 atoms, 1 face) to 17 min (at most 128 atoms, 10 faces) on 16 vCPUs (AMD EPYC), summing to 45 min.", "r²SCAN relaxation in a fixed cell, 6 runs (cell with vacuum): from 43 s (64 atoms, 8 k-points, 9 steps) to 4.8 min (192 atoms, 5 k-points, 11 steps) on 16 vCPUs (AMD EPYC), summing to 13 min.", "r²SCAN single point, 10 runs: from 14 s (64 atoms, 6 k-points, cell with vacuum) to 2.4 min (192 atoms, 6 k-points, cell with vacuum) on 16 vCPUs (AMD EPYC), summing to 9.0 min.", "r²SCAN single point, 2 runs (32 atoms): 20 s (24 k-points) and 33 s (72 k-points) on 4 vCPUs (AMD EPYC).", "r²SCAN single point with band energies, 3 runs (cell with vacuum): from 2.6 min (128 atoms, 12 k-points, bands at 29 k-points) to 4.6 min (192 atoms, 6 k-points, bands at 14 k-points) on 16 vCPUs (AMD EPYC), summing to 9.9 min.", "r²SCAN single point with band energies (32 atoms, 16 k-points, bands at 1 k-point): 9 s on 4 vCPUs (AMD EPYC).", "HSE06 single point, 4 runs: from 17 s (32 atoms, 16 k-points) to 12 min (128 atoms, 4 k-points, cell with vacuum) on 16 vCPUs (AMD EPYC), summing to 16 min.", "Together these used 25 vCPU-hours.", "These runs were for 3 cuts of its faces together."]}}